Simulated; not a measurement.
{"material": "amorphous As₄₁Ge₁₈Te₄₁", "nominal_atomic_percent": {"As": 41.0, "Ge": 18.0, "Te": 41.0}, "how_its_cells_were_made": "A learned potential (a NEP) cooled 6 melts of about 100 atoms (starting temperature 1200 K) at 0.7 K/ps, under 0.3 GPa, and another, PET-MAD, annealed them. VASP, in r²SCAN+rVV10 without spin, then relaxed each glass's atoms and volume at 0 K. The melts were cooled under a load, which was chosen to bring six trial glasses near their measured densities. So fast a quench leaves more disorder than a real glass has, and the composition may really crystallise or unmix.", "cell": "Number 3 of 6. One cell's values scatter about the glass's.", "atoms_in_the_cell": {"As": 40, "Ge": 18, "Te": 40}, "structure": {"method": "A learned potential's quench, last relaxed in r²SCAN+rVV10 by our DFT code.", "cubic_cell_side_angstrom": 14.383, "positions_angstrom": {"As": [[7.19, 2.12, 11.4], [2.43, 11.11, 13.56], [13.4, 8.73, 9.49], [3.63, 1.05, 8.26], [8.57, 10.77, 2.9], [0.07, 10.23, 7.9], [12.28, 13.79, 5.21], [2.79, 5.44, 11.76], [12.67, 1.51, 12.13], [4.74, 1.93, 2.03], [13.34, 13.6, 7.46], [0.86, 8.49, 6.31], [1.08, 8.28, 2.78], [9.37, 10.87, 5.28], [2.59, 8.79, 10.59], [7.37, 9.9, 13.94], [9.84, 7.64, 5.18], [8.09, 13.23, 2.75], [0.68, 10.11, 4.45], [0.7, 2.48, 10.54], [11.68, 5.35, 2.78], [13.84, 1.39, 14.32], [10.54, 1.45, 13.53], [10.22, 0.59, 5.86], [11.52, 14.04, 9.09], [2.51, 3.19, 8.87], [4.48, 10.05, 11.56], [5.98, 3.88, 10.1], [8.86, 7.92, 14.09], [12.59, 11.53, 12.41], [1.52, 13.78, 5.27], [8.02, 10.65, 11.59], [3.29, 14.34, 1.66], [0.83, 10.08, 11.83], [3.77, 3.28, 11.01], [3.33, 8.69, 6.66], [5.38, 1.6, 13.03], [0.44, 4.71, 11.64], [6.69, 1.08, 0.65], [5.14, 13.6, 12.17]], "Ge": [[5.98, 5.58, 0.77], [3.31, 1.08, 5.78], [4.34, 4.98, 6.0], [7.43, 3.44, 0.65], [10.34, 1.7, 3.58], [2.62, 13.26, 12.33], [5.8, 2.21, 8.29], [14.28, 3.84, 13.94], [13.42, 3.1, 8.86], [11.78, 6.14, 7.72], [5.47, 8.51, 13.2], [12.1, 7.54, 13.01], [8.65, 13.21, 5.17], [6.4, 7.95, 3.88], [12.89, 13.63, 11.15], [3.54, 5.21, 14.22], [11.75, 10.31, 10.43], [13.93, 9.52, 1.23]], "Te": [[10.46, 14.07, 1.96], [5.99, 10.47, 3.33], [1.01, 13.26, 10.21], [8.98, 3.57, 12.77], [1.05, 0.73, 3.08], [10.3, 11.8, 13.67], [2.73, 10.52, 8.58], [13.65, 6.75, 4.05], [10.83, 2.91, 9.22], [9.78, 8.72, 11.18], [2.06, 1.06, 13.76], [14.25, 5.4, 7.97], [10.52, 5.16, 5.63], [5.28, 12.49, 0.11], [6.4, 6.18, 12.5], [8.61, 3.6, 2.99], [6.34, 9.52, 9.83], [0.41, 8.05, 13.48], [9.23, 14.01, 12.21], [8.19, 6.97, 2.14], [0.68, 11.93, 0.93], [1.49, 4.6, 1.42], [11.13, 9.0, 0.75], [7.46, 7.68, 6.23], [10.3, 11.79, 8.8], [6.56, 3.61, 6.24], [2.47, 3.4, 4.94], [7.49, 0.28, 8.84], [14.02, 1.66, 6.8], [3.68, 6.5, 8.11], [3.79, 7.88, 0.69], [10.47, 5.55, 9.92], [12.65, 2.92, 3.21], [4.21, 6.53, 3.84], [6.58, 13.0, 6.78], [5.29, 0.36, 4.11], [11.58, 8.64, 7.22], [2.9, 11.58, 4.67], [11.81, 11.28, 4.52], [11.94, 5.09, 0.01]]}}, "density": {"method": "The volume that VASP's r²SCAN+rVV10 gave after the learned potential's quench.", "known_error": "It was about 4% under the measured density in 32 chalcogenide glasses and films.", "g_per_cm3": 5.25}, "thermal_conductivity": {"method": "Calculated by the harmonic theory of Allen and Feldman, in r²SCAN+rVV10 without spin, by our plane-wave PAW DFT code. That relaxed the cell's atoms again at its volume, to 0.003 eV/Å, and found its force constants by perturbation theory, at 300 eV and Γ. They were interpolated to 4×4×4 wavevectors. The long-ranged forces of the Born charges are left out in this cell, where the filled and empty levels at that k-point, which may be a defect's, lie within 0.5 eV, and the levels there are smeared by 0.05 eV. A mode's diffusivity sums its couplings to the others by the heat flux, and we gave that sum's delta function a Gaussian's standard deviation of 0.36 meV, which is four spacings of the lower half of the modes. The modes have Bose–Einstein statistics, and the structure is frozen at every temperature. Anharmonicity, the long free paths of sound waves, any electrons' heat and a film's interfaces are left out.", "known_error": "It usually reads low, and it failed its check on changes. For about 35 chalcogenide glasses and films at room temperature, it gave a median of about 0.75 of the measured value, and 0.6 to 1.15 for eight in ten. Most bulk selenides read about 0.7, as did Ge₂Sb₂Te₅, the best-measured film, while one laboratory's films and two Te-rich glasses mostly read high. It followed the changes among bulk Ge–Ga–Se glasses, but among like tellurides it did worse than assuming none. Other temperatures are unchecked, and many such glasses soften or crystallise below 600 K.", "at_300_k_w_per_m_k": 0.15, "along_x_y_and_z_at_300_k_w_per_m_k": [0.151, 0.145, 0.153], "by_temperature_w_per_m_k": {"100 K": 0.138, "150 K": 0.145, "200 K": 0.148, "250 K": 0.149, "300 K": 0.15, "400 K": 0.151, "500 K": 0.151, "600 K": 0.151}}, "run_times": ["r²SCAN+rVV10 relaxation, perturbation theory and Allen–Feldman sums in our DFT code (98 atoms): 888 s on 16 vCPUs (AMD EPYC)."]}